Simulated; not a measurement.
{"material": "amorphous Si₀.₉Hf₀.₁O₂ on GaP", "family": "amorphous insulators on silicon, germanium and other cubic channels", "design": {"channel": "GaP", "host": "Si", "guest": "Hf", "share": 0.1, "nitrogen": 0}, "what": "one periodic stack of amorphous Si₀.₉Hf₀.₁O₂ and GaP(001), with two interfaces", "formula": "Ga48Hf4O100P40Si40", "method": "A stack is periodic, with two abrupt interfaces on GaP(001), and has no native oxide, interlayer, hydrogen or fixed charge. Both of the channel's faces end in Ga. The insulator has just enough extra anions to take the electrons of the faces' cut bonds. The insulator was melted and quenched between the faces by the learned potential PET-MAD, with every mass set to 25 u, under restraints that keep the channel whole, its back bonds free of anions, the anions apart and the film unpolarised. Then r²SCAN relaxed it for up to about eight steps at one k-point, with the channel's inner planes held, and lined up the two sides by the potentials at their atoms. The insulator's edges are medians over 6 cells of the glass alone, which PET-MAD quenched and r²SCAN relaxed. They are from PBE0 with 1/ε∞ of exact exchange, in one snapshot of PET-MAD's zero-point and 300 K vibrations. The channel's edges are HSE06's at r²SCAN's lattice, with the valence edge raised as spin–orbit coupling raises r²SCAN's. The code is our DFT code, but for the channel's lattice and spin–orbit shift and the glass's ε∞, which are VASP's.", "check_against_measurements": {"summary": "This method failed its check, against internal photoemission from one group on 12 channels and photoemission from seven groups on silicon. Between channels, a change in the insulator's conduction edge over the channel's valence edge was 0.68 eV off (root mean square), where 0.5 was allowed and predicting no change gives 0.70. A change of insulator was 0.69 eV off for electrons, against 0.64, and 0.87 for holes, against 0.92. Without silica, both were about twice as far off as predicting no change. Against internal photoemission, the conduction edges of insulators other than silica lay 0.5 eV too low on silicon, on average, and 0.5 eV too high on germanium. Barriers for holes were 0.7 eV too high on average, and Al₂O₃'s and HfO₂'s on silicon 0.9 to 2.3 eV too high. Nine of the alloy channels weren't compared, SiGe among them. The channel's gap, which the barrier for electrons subtracts, is unchecked, as are the density, the permittivity and the bonds.", "properties": {}}, "caveats": ["The potential feels no long-range field, and it sets where the ions near the interface end up, and so the interface's dipole. Melting eight pairs again in r²SCAN moved their mean barriers by up to 0.7 eV, and the standard errors leave that out.", "A stack has a gap if r²SCAN gives it over 0.3 eV at its one k-point. The others are averaged in, and the mean is unsound if they are the majority.", "By our own rule, a cell is partly crystallised if its cations' strongest Bragg peak is over half a perfect crystal's. Glassy ones have 0.15 to 0.4 of it, and some lie between.", "The hybrid's gaps of these glasses can miss those of real films by about 2 eV either way. Silica's is 9.9 eV against a measured 8.9 (Afanas'ev and Stesmans, 2000)."], "this_stack": {"electron_barrier_ev": 2.219, "hole_barrier_ev": 4.676, "r2scan_gap_at_one_k_point_ev": 2.127}, "mean_of_all_stacks": {"electron_barrier_ev": 2.762, "hole_barrier_ev": 4.133, "percent_with_a_gap": 100.0}, "partly_crystallised": false, "strongest_bragg_peak_of_the_cations": 0.226, "mean_atom_of_the_channel_faces": {"bonds_to_insulator_anions": 1.938, "bonds_to_insulator_cations": 0.125, "bonds_along_the_face": 0.0, "share_with_under_four_bonds": 0.062}, "largest_force_left_ev_angstrom": 0.106, "quench_ps": 13.8, "structure_from_learned_potential": {"lattice_angstrom": [[10.9, 0.0, 0.0], [0.0, 10.9, 0.0], [0.0, 0.0, 33.386]], "sites_fractional": [["Ga", 0.0201, 0.0284, 0.4042], ["Ga", 0.2327, 0.2337, 0.4112], ["Ga", 0.9966, 0.4774, 0.4085], ["Ga", 0.2742, 0.7677, 0.4022], ["Ga", 0.4972, 0.9883, 0.4058], ["Ga", 0.7752, 0.2583, 0.4039], ["Ga", 0.523, 0.5186, 0.4074], ["Ga", 0.7348, 0.7347, 0.4041], ["P", 0.1278, 0.3687, 0.3668], ["P", 0.3764, 0.1261, 0.3694], ["P", 0.1273, 0.877, 0.3669], ["P", 0.379, 0.6199, 0.3664], ["P", 0.63, 0.3749, 0.3683], ["P", 0.8797, 0.1277, 0.3627], ["P", 0.6283, 0.875, 0.3651], ["P", 0.8792, 0.6187, 0.369], ["Ga", 0.0036, 0.2551, 0.3244], ["Ga", 0.2534, 0.0027, 0.3266], ["Ga", 0.0012, 0.7477, 0.3275], ["Ga", 0.2478, 0.4983, 0.3268], ["Ga", 0.5008, 0.2488, 0.3277], ["Ga", 0.7502, 0.0009, 0.3253], ["Ga", 0.5008, 0.7502, 0.3255], ["Ga", 0.7528, 0.5007, 0.3264], ["P", 0.125, 0.125, 0.2857], ["P", 0.375, 0.375, 0.2857], ["P", 0.125, 0.625, 0.2857], ["P", 0.375, 0.875, 0.2857], ["P", 0.625, 0.125, 0.2857], ["P", 0.875, 0.375, 0.2857], ["P", 0.625, 0.625, 0.2857], ["P", 0.875, 0.875, 0.2857], ["Ga", 0.0, 0.0, 0.2449], ["Ga", 0.25, 0.25, 0.2449], ["Ga", 0.0, 0.5, 0.2449], ["Ga", 0.25, 0.75, 0.2449], ["Ga", 0.5, 0.0, 0.2449], ["Ga", 0.75, 0.25, 0.2449], ["Ga", 0.5, 0.5, 0.2449], ["Ga", 0.75, 0.75, 0.2449], ["P", 0.125, 0.375, 0.2041], ["P", 0.375, 0.125, 0.2041], ["P", 0.125, 0.875, 0.2041], ["P", 0.375, 0.625, 0.2041], ["P", 0.625, 0.375, 0.2041], ["P", 0.875, 0.125, 0.2041], ["P", 0.625, 0.875, 0.2041], ["P", 0.875, 0.625, 0.2041], ["Ga", 0.0, 0.25, 0.1632], ["Ga", 0.25, 0.0, 0.1632], ["Ga", 0.0, 0.75, 0.1632], ["Ga", 0.25, 0.5, 0.1632], ["Ga", 0.5, 0.25, 0.1632], ["Ga", 0.75, 0.0, 0.1632], ["Ga", 0.5, 0.75, 0.1632], ["Ga", 0.75, 0.5, 0.1632], ["P", 0.125, 0.125, 0.1224], ["P", 0.375, 0.375, 0.1224], ["P", 0.125, 0.625, 0.1224], ["P", 0.375, 0.875, 0.1224], ["P", 0.625, 0.125, 0.1224], ["P", 0.875, 0.375, 0.1224], ["P", 0.625, 0.625, 0.1224], ["P", 0.875, 0.875, 0.1224], ["Ga", 0.9999, 0.0051, 0.0795], ["Ga", 0.2475, 0.2491, 0.0786], ["Ga", 0.0083, 0.4916, 0.0822], ["Ga", 0.2539, 0.7522, 0.0789], ["Ga", 0.5035, 0.9928, 0.0817], ["Ga", 0.7513, 0.2508, 0.0798], ["Ga", 0.4965, 0.5045, 0.0806], ["Ga", 0.7552, 0.7474, 0.0828], ["P", 0.1294, 0.3807, 0.0366], ["P", 0.3757, 0.1103, 0.0402], ["P", 0.1193, 0.8762, 0.0374], ["P", 0.3846, 0.6311, 0.0361], ["P", 0.6221, 0.3804, 0.0402], ["P", 0.8807, 0.1332, 0.0366], ["P", 0.6363, 0.8719, 0.041], ["P", 0.882, 0.6196, 0.0459], ["Ga", 0.9873, 0.2782, 0.9927], ["Ga", 0.2639, 0.9761, 0.9968], ["Ga", 0.0011, 0.7313, 0.9999], ["Ga", 0.2268, 0.5386, 0.9952], ["Ga", 0.5014, 0.2424, 0.003], ["Ga", 0.7422, 0.0096, 0.9999], ["Ga", 0.545, 0.7303, 0.9965], ["Ga", 0.7665, 0.4978, 0.0036], ["Si", 0.5459, 0.4339, 0.87], ["O", 0.0043, 0.7881, 0.5779], ["O", 0.0568, 0.915, 0.841], ["O", 0.505, 0.8315, 0.956], ["O", 0.2535, 0.7215, 0.4618], ["Si", 0.0879, 0.7399, 0.7547], ["O", 0.5838, 0.0235, 0.604], ["O", 0.8852, 0.2262, 0.6036], ["O", 0.4659, 0.987, 0.6788], ["O", 0.0523, 0.6675, 0.5142], ["O", 0.4299, 0.2348, 0.7659], ["Si", 0.1513, 0.0323, 0.8403], ["Si", 0.9466, 0.1214, 0.6319], ["O", 0.682, 0.4065, 0.6381], ["O", 0.0762, 0.7736, 0.7063], ["O", 0.373, 0.4163, 0.523], ["O", 0.7046, 0.642, 0.6556], ["O", 0.8728, 0.3981, 0.9733], ["Si", 0.3214, 0.9637, 0.5516], ["O", 0.3286, 0.9112, 0.506], ["Si", 0.5526, 0.0525, 0.8708], ["O", 0.8977, 0.2363, 0.7911], ["O", 0.3856, 0.748, 0.8933], ["O", 0.2718, 0.4126, 0.7499], ["O", 0.5896, 0.7759, 0.8429], ["O", 0.594, 0.5197, 0.5366], ["O", 0.4133, 0.9056, 0.7548], ["Si", 0.6932, 0.1379, 0.9362], ["O", 0.9296, 0.8773, 0.5106], ["O", 0.4893, 0.2415, 0.4839], ["Hf", 0.6656, 0.6391, 0.4945], ["O", 0.6319, 0.0929, 0.5236], ["O", 0.9775, 0.0118, 0.6015], ["O", 0.4094, 0.0844, 0.5535], ["Si", 0.8079, 0.3627, 0.4772], ["O", 0.8788, 0.7841, 0.9664], ["O", 0.5038, 0.7426, 0.4902], ["O", 0.4825, 0.3991, 0.9118], ["O", 0.4263, 0.1769, 0.6321], ["O", 0.3804, 0.2737, 0.9686], ["O", 0.8311, 0.8169, 0.8389], ["Si", 0.3215, 0.8648, 0.7933], ["O", 0.0082, 0.3312, 0.8882], ["O", 0.1444, 0.8652, 0.6352], ["O", 0.3776, 0.7463, 0.8146], ["Si", 0.5693, 0.6895, 0.6628], ["Hf", 0.7746, 0.3419, 0.5787], ["O", 0.0473, 0.3998, 0.7174], ["Si", 0.7693, 0.1659, 0.6875], ["O", 0.1918, 0.992, 0.6997], ["O", 0.2933, 0.6655, 0.6244], ["O", 0.7538, 0.4957, 0.4718], ["Si", 0.1161, 0.2426, 0.9065], ["O", 0.2498, 0.3088, 0.9039], ["Si", 0.401, 0.3617, 0.4785], ["O", 0.1152, 0.6426, 0.976], ["O", 0.4783, 0.3457, 0.8367], ["Si", 0.9393, 0.8767, 0.8139], ["O", 0.8446, 0.0625, 0.663], ["O", 0.8531, 0.5793, 0.9209], ["Si", 0.7892, 0.6952, 0.9414], ["O", 0.6936, 0.4242, 0.8738], ["Si", 0.4617, 0.7074, 0.8536], ["O", 0.6812, 0.981, 0.8635], ["Si", 0.9837, 0.1213, 0.7793], ["O", 0.0256, 0.7818, 0.4461], ["O", 0.2829, 0.3223, 0.4536], ["Si", 0.0776, 0.9082, 0.5937], ["O", 0.8363, 0.5064, 0.597], ["O", 0.0723, 0.1572, 0.6562], ["O", 0.4437, 0.4463, 0.5986], ["O", 0.2486, 0.2122, 0.7106], ["O", 0.6026, 0.2524, 0.5795], ["Hf", 0.8485, 0.3991, 0.9082], ["O", 0.1417, 0.1134, 0.8801], ["Si", 0.3212, 0.6358, 0.6705], ["Si", 0.1613, 0.487, 0.73], ["O", 0.3727, 0.8631, 0.5823], ["O", 0.6531, 0.2813, 0.7926], ["O", 0.1771, 0.9714, 0.5632], ["Si", 0.3523, 0.3707, 0.9335], ["O", 0.1317, 0.1176, 0.4289], ["O", 0.5902, 0.0511, 0.4455], ["Si", 0.352, 0.3001, 0.731], ["O", 0.4931, 0.5653, 0.8544], ["O", 0.4378, 0.3489, 0.6949], ["Si", 0.5156, 0.2415, 0.8062], ["O", 0.5839, 0.1555, 0.9035], ["Si", 0.6039, 0.1519, 0.4797], ["O", 0.8832, 0.5148, 0.6762], ["Si", 0.7802, 0.5218, 0.6414], ["O", 0.3037, 0.4989, 0.9498], ["Si", 0.9058, 0.8601, 0.4634], ["O", 0.7177, 0.7727, 0.9077], ["O", 0.6308, 0.154, 0.9814], ["O", 0.3928, 0.8669, 0.4303], ["O", 0.9696, 0.7731, 0.7799], ["Si", 0.1321, 0.1296, 0.7003], ["O", 0.9048, 0.9982, 0.7877], ["O", 0.0951, 0.5509, 0.4448], ["Si", 0.17, 0.8591, 0.6821], ["O", 0.1125, 0.5949, 0.7583], ["Hf", 0.5075, 0.3386, 0.6405], ["O", 0.2853, 0.9224, 0.9465], ["O", 0.783, 0.776, 0.4562], ["O", 0.0206, 0.1313, 0.732], ["O", 0.6316, 0.1694, 0.6663], ["Si", 0.4041, 0.8663, 0.9231], ["O", 0.8959, 0.9811, 0.4375], ["O", 0.0762, 0.2073, 0.9522], ["O", 0.395, 0.6381, 0.5556], ["O", 0.7542, 0.005, 0.9455], ["O", 0.5592, 0.7867, 0.6996], ["O", 0.2018, 0.8214, 0.7685], ["O", 0.5125, 0.1086, 0.8276], ["Si", 0.9026, 0.4015, 0.7064], ["O", 0.7475, 0.1597, 0.7347], ["O", 0.4615, 0.5905, 0.6761], ["O", 0.1103, 0.1222, 0.8034], ["Si", 0.3808, 0.807, 0.4768], ["O", 0.8089, 0.3992, 0.744], ["O", 0.7201, 0.2418, 0.4607], ["O", 0.2819, 0.974, 0.8236], ["O", 0.8968, 0.3522, 0.4355], ["Si", 0.4435, 0.8749, 0.7093], ["Si", 0.9408, 0.7484, 0.5361], ["O", 0.4482, 0.9675, 0.8899], ["O", 0.7943, 0.2342, 0.9237], ["O", 0.4769, 0.4668, 0.4558], ["Si", 0.5259, 0.0774, 0.646], ["Si", 0.5534, 0.1151, 0.5655], ["O", 0.8588, 0.2835, 0.6801], ["Si", 0.7072, 0.8354, 0.8648], ["O", 0.3158, 0.789, 0.6895], ["O", 0.6816, 0.6323, 0.9732], ["Si", 0.3967, 0.7243, 0.5944], ["O", 0.5236, 0.7377, 0.6196], ["O", 0.6188, 0.6402, 0.4275], ["O", 0.2182, 0.5526, 0.6894], ["Si", 0.4548, 0.4998, 0.5532], ["Si", 0.1041, 0.6756, 0.4693], ["O", 0.8074, 0.6859, 0.5317], ["Si", 0.774, 0.271, 0.7674], ["O", 0.8385, 0.3302, 0.5226]]}, "structure_after_r2scan": {"lattice_angstrom": [[10.9, 0.0, 0.0], [0.0, 10.9, 0.0], [0.0, 0.0, 33.386]], "sites_fractional": [["Ga", 0.0174, 0.0277, 0.4064], ["Ga", 0.2277, 0.2311, 0.4133], ["Ga", 0.9926, 0.4766, 0.4101], ["Ga", 0.2696, 0.7663, 0.4024], ["Ga", 0.4927, 0.9861, 0.4071], ["Ga", 0.7738, 0.2573, 0.4045], ["Ga", 0.5168, 0.5179, 0.4096], ["Ga", 0.7294, 0.7331, 0.4051], ["P", 0.1249, 0.3677, 0.3684], ["P", 0.3731, 0.1257, 0.3708], ["P", 0.1235, 0.8775, 0.3679], ["P", 0.3757, 0.6185, 0.3671], ["P", 0.6262, 0.3742, 0.3702], ["P", 0.8792, 0.1264, 0.3636], ["P", 0.6257, 0.8752, 0.366], ["P", 0.8762, 0.618, 0.3702], ["Ga", 0.0025, 0.2542, 0.3247], ["Ga", 0.2521, 0.0017, 0.3269], ["Ga", 0.9993, 0.7467, 0.3275], ["Ga", 0.2456, 0.4962, 0.3267], ["Ga", 0.4988, 0.2474, 0.3279], ["Ga", 0.7491, 1.0, 0.3253], ["Ga", 0.4992, 0.7491, 0.3257], ["Ga", 0.7509, 0.4991, 0.3269], ["P", 0.125, 0.125, 0.2857], ["P", 0.375, 0.375, 0.2857], ["P", 0.125, 0.625, 0.2857], ["P", 0.375, 0.875, 0.2857], ["P", 0.625, 0.125, 0.2857], ["P", 0.875, 0.375, 0.2857], ["P", 0.625, 0.625, 0.2857], ["P", 0.875, 0.875, 0.2857], ["Ga", 0.0, 0.0, 0.2449], ["Ga", 0.25, 0.25, 0.2449], ["Ga", 0.0, 0.5, 0.2449], ["Ga", 0.25, 0.75, 0.2449], ["Ga", 0.5, 0.0, 0.2449], ["Ga", 0.75, 0.25, 0.2449], ["Ga", 0.5, 0.5, 0.2449], ["Ga", 0.75, 0.75, 0.2449], ["P", 0.125, 0.375, 0.2041], ["P", 0.375, 0.125, 0.2041], ["P", 0.125, 0.875, 0.2041], ["P", 0.375, 0.625, 0.2041], ["P", 0.625, 0.375, 0.2041], ["P", 0.875, 0.125, 0.2041], ["P", 0.625, 0.875, 0.2041], ["P", 0.875, 0.625, 0.2041], ["Ga", 0.0, 0.25, 0.1632], ["Ga", 0.25, 0.0, 0.1632], ["Ga", 0.0, 0.75, 0.1632], ["Ga", 0.25, 0.5, 0.1632], ["Ga", 0.5, 0.25, 0.1632], ["Ga", 0.75, 0.0, 0.1632], ["Ga", 0.5, 0.75, 0.1632], ["Ga", 0.75, 0.5, 0.1632], ["P", 0.125, 0.125, 0.1224], ["P", 0.375, 0.375, 0.1224], ["P", 0.125, 0.625, 0.1224], ["P", 0.375, 0.875, 0.1224], ["P", 0.625, 0.125, 0.1224], ["P", 0.875, 0.375, 0.1224], ["P", 0.625, 0.625, 0.1224], ["P", 0.875, 0.875, 0.1224], ["Ga", 0.9971, 0.0071, 0.0802], ["Ga", 0.246, 0.2503, 0.0797], ["Ga", 0.0068, 0.4929, 0.0825], ["Ga", 0.2512, 0.7533, 0.0795], ["Ga", 0.5026, 0.994, 0.0818], ["Ga", 0.7487, 0.2512, 0.0797], ["Ga", 0.4956, 0.5047, 0.0808], ["Ga", 0.7524, 0.7493, 0.0834], ["P", 0.1271, 0.3801, 0.0376], ["P", 0.3695, 0.1107, 0.0419], ["P", 0.1133, 0.876, 0.039], ["P", 0.3797, 0.6309, 0.0374], ["P", 0.6186, 0.3798, 0.04], ["P", 0.8777, 0.1333, 0.0368], ["P", 0.6341, 0.8724, 0.0413], ["P", 0.8783, 0.6212, 0.0471], ["Ga", 0.9827, 0.2812, 0.994], ["Ga", 0.2531, 0.9813, 0.9992], ["Ga", 0.9942, 0.7334, 0.0009], ["Ga", 0.2208, 0.5385, 0.9972], ["Ga", 0.4933, 0.2404, 0.0044], ["Ga", 0.7437, 0.0048, 0.9997], ["Ga", 0.5362, 0.7317, 0.9985], ["Ga", 0.7629, 0.5008, 0.0048], ["Si", 0.5378, 0.4394, 0.8715], ["O", 0.9849, 0.789, 0.5796], ["O", 0.0383, 0.9162, 0.8435], ["O", 0.4907, 0.8366, 0.9596], ["O", 0.2469, 0.7185, 0.4641], ["Si", 0.0667, 0.738, 0.7563], ["O", 0.5616, 0.0256, 0.6055], ["O", 0.86, 0.2338, 0.6045], ["O", 0.4415, 0.9872, 0.6801], ["O", 0.0479, 0.6701, 0.5167], ["O", 0.4036, 0.2392, 0.7692], ["Si", 0.135, 0.0315, 0.8418], ["Si", 0.9261, 0.127, 0.6306], ["O", 0.6601, 0.4085, 0.6412], ["O", 0.0519, 0.7805, 0.709], ["O", 0.3659, 0.4124, 0.5256], ["O", 0.6818, 0.6427, 0.6595], ["O", 0.8775, 0.4092, 0.9752], ["Si", 0.306, 0.9645, 0.5512], ["O", 0.3183, 0.9112, 0.5062], ["Si", 0.5367, 0.0617, 0.8743], ["O", 0.8757, 0.2239, 0.7943], ["O", 0.3719, 0.7561, 0.8956], ["O", 0.2516, 0.4164, 0.7493], ["O", 0.5713, 0.7883, 0.8456], ["O", 0.5887, 0.5133, 0.5416], ["O", 0.3899, 0.9046, 0.7561], ["Si", 0.6834, 0.1442, 0.9392], ["O", 0.9177, 0.8747, 0.5118], ["O", 0.4893, 0.2493, 0.485], ["Hf", 0.6548, 0.6358, 0.4942], ["O", 0.6194, 0.0965, 0.5265], ["O", 0.9618, 0.0192, 0.6002], ["O", 0.3912, 0.0874, 0.5545], ["Si", 0.7974, 0.3583, 0.4781], ["O", 0.8665, 0.7896, 0.9694], ["O", 0.4952, 0.7429, 0.4932], ["O", 0.4735, 0.399, 0.9126], ["O", 0.4023, 0.1783, 0.6348], ["O", 0.3736, 0.2697, 0.9691], ["O", 0.8137, 0.8234, 0.8418], ["Si", 0.3021, 0.8617, 0.7951], ["O", 0.9976, 0.3314, 0.8908], ["O", 0.1189, 0.87, 0.6367], ["O", 0.3617, 0.7454, 0.8168], ["Si", 0.5462, 0.6903, 0.6648], ["Hf", 0.7511, 0.3524, 0.5784], ["O", 0.0272, 0.397, 0.7174], ["Si", 0.7497, 0.1633, 0.6875], ["O", 0.1694, 0.9949, 0.7014], ["O", 0.2737, 0.6712, 0.6238], ["O", 0.732, 0.4863, 0.4724], ["Si", 0.107, 0.2422, 0.9079], ["O", 0.2403, 0.309, 0.9052], ["Si", 0.3955, 0.3653, 0.4801], ["O", 0.1086, 0.6423, 0.9783], ["O", 0.47, 0.3592, 0.8364], ["Si", 0.9239, 0.8742, 0.8155], ["O", 0.8268, 0.0638, 0.6621], ["O", 0.8427, 0.5862, 0.9227], ["Si", 0.7774, 0.7015, 0.9433], ["O", 0.6855, 0.428, 0.8756], ["Si", 0.4472, 0.7137, 0.856], ["O", 0.6645, 0.9896, 0.8659], ["Si", 0.9683, 0.1172, 0.7797], ["O", 0.0183, 0.7787, 0.4482], ["O", 0.2797, 0.3222, 0.4551], ["Si", 0.0583, 0.9109, 0.5936], ["O", 0.8174, 0.5095, 0.6009], ["O", 0.0506, 0.1617, 0.6566], ["O", 0.426, 0.4509, 0.6014], ["O", 0.2304, 0.2145, 0.711], ["O", 0.5809, 0.2549, 0.5824], ["Hf", 0.8406, 0.4054, 0.9103], ["O", 0.1293, 0.1135, 0.8815], ["Si", 0.2972, 0.6386, 0.6696], ["Si", 0.1399, 0.4872, 0.7287], ["O", 0.3587, 0.865, 0.5823], ["O", 0.6341, 0.2681, 0.7931], ["O", 0.1622, 0.9693, 0.5639], ["Si", 0.3444, 0.3687, 0.9346], ["O", 0.1269, 0.1166, 0.4328], ["O", 0.5753, 0.0435, 0.4501], ["Si", 0.3328, 0.3023, 0.732], ["O", 0.4879, 0.5746, 0.8593], ["O", 0.4239, 0.3496, 0.6973], ["Si", 0.4949, 0.2454, 0.8079], ["O", 0.5763, 0.1645, 0.906], ["Si", 0.5963, 0.1508, 0.4812], ["O", 0.8575, 0.5165, 0.6805], ["Si", 0.7576, 0.5232, 0.6447], ["O", 0.2981, 0.4959, 0.9524], ["Si", 0.8981, 0.8574, 0.4643], ["O", 0.7026, 0.7804, 0.9104], ["O", 0.6203, 0.1465, 0.9844], ["O", 0.3869, 0.8634, 0.4314], ["O", 0.9522, 0.7626, 0.7845], ["Si", 0.1125, 0.1341, 0.7001], ["O", 0.8954, 0.9895, 0.7861], ["O", 0.086, 0.5462, 0.4486], ["Si", 0.145, 0.863, 0.6832], ["O", 0.091, 0.5931, 0.7575], ["Hf", 0.4878, 0.3384, 0.6419], ["O", 0.2695, 0.9218, 0.9498], ["O", 0.7755, 0.7726, 0.4578], ["O", 0.0036, 0.1382, 0.7329], ["O", 0.6097, 0.1663, 0.6682], ["Si", 0.3904, 0.8714, 0.9263], ["O", 0.8906, 0.9794, 0.4389], ["O", 0.0708, 0.2067, 0.9539], ["O", 0.3864, 0.6371, 0.5566], ["O", 0.7535, 0.0141, 0.9453], ["O", 0.5345, 0.787, 0.7018], ["O", 0.181, 0.8162, 0.7718], ["O", 0.486, 0.118, 0.8325], ["Si", 0.8813, 0.3987, 0.7081], ["O", 0.7329, 0.1515, 0.735], ["O", 0.436, 0.5933, 0.6777], ["O", 0.0935, 0.12, 0.8047], ["Si", 0.3727, 0.8055, 0.4776], ["O", 0.7933, 0.3905, 0.7471], ["O", 0.7167, 0.2329, 0.4625], ["O", 0.2649, 0.9704, 0.8259], ["O", 0.8904, 0.3519, 0.4379], ["Si", 0.4186, 0.8751, 0.7103], ["Si", 0.9298, 0.7453, 0.5366], ["O", 0.4351, 0.9785, 0.8956], ["O", 0.7776, 0.2518, 0.9314], ["O", 0.4671, 0.4785, 0.4597], ["Si", 0.5021, 0.0777, 0.6471], ["Si", 0.5353, 0.1178, 0.5667], ["O", 0.8352, 0.2838, 0.6813], ["Si", 0.6906, 0.8441, 0.8674], ["O", 0.29, 0.7905, 0.6906], ["O", 0.6734, 0.6359, 0.9755], ["Si", 0.3813, 0.7263, 0.5944], ["O", 0.5044, 0.7393, 0.6216], ["O", 0.6106, 0.6426, 0.4293], ["O", 0.1934, 0.5552, 0.6881], ["Si", 0.4455, 0.4982, 0.5555], ["Si", 0.0983, 0.6738, 0.4711], ["O", 0.7992, 0.6771, 0.5319], ["Si", 0.7563, 0.2604, 0.7685], ["O", 0.8254, 0.3343, 0.5244]]}, "definitions": "The barrier for holes is the channel's valence edge less the insulator's, and that for electrons is the insulator's conduction edge less the channel's. By our own rule, the glass's valence edge passes over one filled level for every 20 anions, which in oxides usually puts it 0.2 to 0.7 eV under the highest, and with nitrogen can put it further. Its conduction edge passes over up to as many empty levels that are spread over fewer than ten atoms.", "run_times": ["r²SCAN and HSE06 on the channel's crystal in our DFT code (8 atoms): 15 s on 16 vCPUs (AMD EPYC).", "melt, quench and vibrations of the glass with PET-MAD, 6 runs (114 atoms): 2,569 to 2,647 s each on 4 vCPUs (AMD EPYC).", "r²SCAN relaxation of the glass in our DFT code, 6 runs (114 atoms): 123 to 323 s each on 16 vCPUs (AMD EPYC, Intel Xeon).", "levels of the glass in our DFT code, once with HSE06 and twice with dielectric-dependent PBE0, 6 runs (114 atoms): 223 to 369 s each on 16 vCPUs (AMD EPYC, Intel Xeon).", "melt and quench of the insulator on the channel with PET-MAD, 10 runs (232 atoms): 702 to 1,213 s each on 16 vCPUs (Intel Xeon).", "r²SCAN relaxation of the stack in our DFT code, 10 runs (232 atoms): 145 to 321 s each on 16 vCPUs (AMD EPYC, Intel Xeon)."]}